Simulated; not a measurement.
{"formula": "Cu2MnAl", "space_group": "Fm-3m", "property": "surface energy and work function", "of": {"face": "(1 1 0)", "termination": "Cu2MnAl, with Cu2MnAl at 2.09 Å beneath it as cut"}, "method": {"name": "r²SCAN on a slab", "program": "dft", "known_error": "In our r²SCAN tests on four faces of Fe and Ni, work functions were 0.25 to 1.0 eV too low, and Fe's mean surface energy matched measurement; other magnets' are untested."}, "notes": ["Those differ slightly, which adds to the error of any difference between the runs, and can by itself fail a check.", "The slab was started in the crystal's magnetic order, and no other was tried at the face.", "The surface stress is rough: in our test on one face of a metal, it went from 0.8 to 1.9 N/m with the mesh and the thickness.", "The moments are sizes, for each element's outermost atoms, however deep those lie. Each is within a sphere whose radius is about 0.4 of its atom's shortest bond, so a change in that bond at the face changes the value by that alone.", "The cut breaks 16.2 Cu–Al (2.56 Å), 16.2 Cu–Cu (2.95 Å), 16.2 Cu–Mn (2.56 Å) and 16.2 Mn–Al (2.95 Å) bonds per nm², for the two new faces together.", "The slab is bare and stoichiometric. A learned potential (PET-OMat) chose its cut and starting positions, from which r²SCAN relaxed it. A reconstruction may have been missed, and no other thickness was tried.", "The remaining notes are on the crystal's structure and ground state.", "r²SCAN can give a metal moments that are too large, or that the real one lacks, and can choose the wrong order."], "structure": {"cell": {"a": 5.907}, "sites": [["Cu", "8c", 0.25, 0.25, 0.25], ["Mn", "4a", 0, 0, 0], ["Al", "4b", 0.5, 0.5, 0.5]], "relaxed_in": "r²SCAN", "starting_structure": "a measured one from the Crystallography Open Database", "slab": {"atoms": 20, "thickness_A": 10.4, "surface_cell": {"a": 4.18, "b": 5.91, "gamma": 90.0}}}, "values": {"surface_energy_J_per_m2": 1.58, "work_function_eV": 4.53, "tensile_surface_stress_averaged_over_directions_N_per_m": 1.8, "outer_atoms_move_out_from_slab_middle_A": {"Cu": -0.06, "Mn": 0.11, "Al": -0.01}, "moment_within_spheres_of_topmost_atoms_μB": {"Mn": 4.1}, "their_moment_within_spheres_in_the_crystal_μB": {"Mn": 3.73}}, "ground_state": {"method": "r²SCAN", "program": "dft", "energy_above_hull_meV_per_atom": 0, "magnetic_order": "ferromagnetic"}, "run_times": {"this_property": ["The learned potential PET-OMat, first guess at the structure, which DFT may not use (4 atoms): 6 s on 4 vCPUs (AMD EPYC).", "The learned potential PET-OMat, screening and relaxations of candidate slabs, 3 runs (at most 96 atoms): from 20 s (1 face) to 90 s (7 faces) on 16 vCPUs, summing to 2.3 min.", "r²SCAN relaxation in a fixed cell, 6 runs (spin-polarised, cell with vacuum): from 20 s (12 atoms, 81 k-points, 4 steps) to 2.5 min (24 atoms, 45 k-points, 5 steps) on 16 vCPUs (AMD EPYC), summing to 5.8 min.", "r²SCAN single point, 7 runs (spin-polarised): from 18 s (12 atoms, 169 k-points, cell with vacuum) to 2.2 min (24 atoms, 104 k-points, cell with vacuum) on 16 vCPUs (AMD EPYC), summing to 8.2 min.", "r²SCAN single point, 3 runs (4 atoms, spin-polarised): from 52 s (3,380 k-points) to 1.7 min (4,160 k-points) on 4 vCPUs, summing to 3.6 min.", "r²SCAN single point (16 atoms, 169 k-points, spin-polarised, cell with vacuum): 58 s on 16 vCPUs (AMD EPYC).", "Together these used 4.9 vCPU-hours.", "These runs were for 6 cuts of its faces together."]}}